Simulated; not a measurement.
{"material": "amorphous As₅₀Se₅₀", "family": "infrared chalcogenide glasses", "design": {"base": "Se", "second": "As", "second_percent": 50, "third": null, "third_percent": 0, "fourth": null, "fourth_percent": 0}, "nominal_atomic_percent": {"As": 50.0, "Se": 50.0}, "method": "One cell of this glass, which learned potentials quenched from the melt and DFT then relaxed. One cell's values scatter about the glass's. The melts were cooled under a load, which was chosen to bring six trial glasses near their measured densities. So fast a quench leaves more disorder than a real glass has, and the composition may really crystallise or unmix. VASP then calculated the cells in r²SCAN+rVV10 at one k-point, without spin. A cell counts as relaxed if no force is over 0.15 eV/Å. A learned potential proposes how the ions follow a strain or a field, and directions in which it slides are pinned. That can leave one cell's modulus a fifth too high. The moduli are Voigt's averages, an upper bound. Neighbours are counted within 0.4 Å of the sum of their covalent radii but not across four-membered rings, and their means are over the atoms. The mean bond length averages each kind of bond's median. The formation energy is from the elements' crystals and molecules, whose runs had their own cutoff and k-meshes, with no correction. The electrons' responses are plain r²SCAN's. The spectrum is of independent electrons on a finer mesh, with the empty bands raised by HSE06's shift. Tauc's line is fitted where α is 100,000 to 400,000 per cm. The index is at 1550 nm, from that spectrum alone. The index leaves out the defects' absorption, below the Tauc gap or under 0.25 eV in r²SCAN. A nearly gapless cell's index can be a fifth from the others'.", "check_against_measurements": {"summary": "Against measurements on chalcogenide films and glasses, this method's mean error, and its root-mean-square error in a change, were: density 3% low and 4% (32 cases, and 1 with no value); Young's modulus 14% low and 20% (32 cases); index 7% high and 11% (18 cases); dielectric constant κ 4% high and 24% (8 cases, and 2 with no value); Tauc gap 22% low and 29% (27 cases). Over amorphous materials of all sorts, they were 1% high and 2% for 50 bond lengths, and 1% high and 13% for 53 coordination numbers. Between like materials the Tauc gap did no better than predicting no change. There were too few cases to judge dielectric constant κ. No formation energy or thermal conductivity was compared.", "properties": {"density": {"bar": "met", "least_change_taken_as_resolved": "10%"}, "Young's modulus": {"bar": "missed, with an error in a change of 20%, against a bar of 13% and 44% for predicting no change", "least_change_taken_as_resolved": "22%"}, "refractive index": {"bar": "missed, with an error in a change of 11%, against a bar of 3.5% and 22% for predicting no change", "least_change_taken_as_resolved": "13%"}, "mean bond length": {"bar": "missed, with an error in a change of 2.7% among films, against a bar of 2% and 22% for predicting no change", "least_change_taken_as_resolved": "4%"}, "mean coordination number": {"bar": "missed, with an error in a change of 13% (15% among films), against a bar of 10% and 69% for predicting no change", "least_change_taken_as_resolved": "17%"}}, "failed": {"Tauc gap, between like materials": "an error in a change of 29%, against a bar of 9% and 24% for predicting no change"}}, "atoms_in_the_cell": {"As": 50, "Se": 50}, "density_g_per_cm3": 4.553, "youngs_modulus_gpa": 21.559, "mean_coordination": 2.5, "mean_bond_length_angstrom": 2.446, "formation_energy_ev_per_atom": 0.001, "refractive_index": 3.148, "tauc_gap_ev": 1.228, "bulk_modulus_gpa": 16.277, "shear_modulus_gpa": 8.426, "hse06_gap_between_levels_at_gamma_ev": 0.341, "failures": ["It gave no response to a field. Its gap in r²SCAN is under 0.25 eV, which is too narrow for a finite field."], "structure_from_the_learned_potential": {"cubic_cell_side_angstrom": 14.063, "positions_angstrom": {"As": [[12.479, 2.135, 0.204], [7.51, 2.852, 4.319], [13.23, 13.746, 4.522], [8.605, 11.841, 8.003], [5.418, 11.836, 3.023], [9.289, 0.142, 8.538], [3.051, 12.215, 11.167], [0.983, 7.646, 11.855], [13.896, 5.595, 6.083], [10.154, 6.07, 4.664], [8.531, 4.608, 13.848], [0.94, 0.146, 9.064], [11.28, 11.609, 2.225], [11.555, 6.167, 6.728], [5.066, 4.222, 2.522], [6.742, 1.334, 0.68], [2.287, 1.444, 11.719], [13.968, 9.525, 13.165], [12.718, 12.864, 10.822], [1.83, 2.548, 2.451], [6.733, 1.11, 5.829], [6.163, 2.35, 8.041], [8.104, 5.795, 1.992], [6.703, 9.659, 5.559], [0.231, 6.14, 0.952], [3.751, 7.641, 6.298], [4.811, 8.247, 11.963], [2.861, 6.463, 9.295], [8.832, 11.36, 1.496], [4.039, 0.233, 7.197], [5.917, 2.267, 12.592], [0.99, 3.191, 8.924], [1.641, 11.837, 9.1], [0.638, 11.055, 3.19], [1.876, 2.788, 6.626], [8.245, 9.309, 11.529], [12.278, 5.878, 13.535], [10.554, 10.907, 12.9], [2.95, 8.394, 2.562], [5.003, 12.518, 13.728], [9.837, 4.137, 9.401], [13.613, 3.134, 5.883], [9.219, 3.322, 6.054], [5.732, 6.372, 1.403], [10.593, 9.574, 5.424], [6.803, 12.095, 6.288], [12.343, 2.461, 11.749], [5.637, 10.457, 0.917], [9.568, 7.722, 1.289], [1.604, 0.314, 6.725]], "Se": [[8.516, 9.313, 2.738], [7.232, 13.425, 13.404], [8.89, 2.329, 0.672], [13.853, 8.515, 1.282], [13.142, 4.674, 11.642], [13.492, 11.425, 5.247], [12.068, 8.499, 7.037], [0.735, 2.892, 0.224], [2.079, 6.348, 13.521], [12.629, 14.052, 8.718], [3.932, 0.297, 10.384], [3.013, 3.583, 10.054], [7.722, 7.808, 13.229], [11.212, 13.782, 3.165], [3.837, 5.437, 7.345], [4.515, 0.864, 4.92], [8.662, 8.598, 6.445], [6.0, 10.181, 11.085], [11.465, 7.149, 3.049], [2.689, 9.213, 11.196], [4.277, 13.521, 1.746], [13.736, 10.82, 9.962], [1.559, 13.161, 12.728], [2.57, 10.082, 4.289], [3.318, 9.878, 0.695], [0.121, 5.448, 8.468], [6.234, 4.598, 13.051], [9.783, 0.977, 6.262], [10.815, 3.751, 4.303], [10.46, 11.755, 6.488], [3.727, 2.14, 13.559], [2.745, 4.756, 2.892], [7.723, 12.699, 3.152], [7.062, 0.581, 9.366], [8.874, 7.816, 9.685], [2.176, 8.423, 7.874], [5.926, 4.604, 4.742], [4.668, 11.94, 7.414], [5.151, 6.759, 10.108], [12.118, 12.289, 0.054], [13.738, 2.904, 3.478], [7.449, 4.232, 8.87], [9.929, 2.632, 11.342], [1.014, 13.453, 2.984], [5.635, 8.684, 7.451], [11.451, 4.164, 0.91], [11.807, 8.955, 12.233], [5.232, 7.958, 3.196], [9.521, 5.929, 10.978], [10.421, 12.181, 10.846]]}}, "structure_relaxed_by_dft": {"cubic_cell_side_angstrom": 14.105, "positions_angstrom": {"As": [[12.649, 2.132, 0.032], [7.493, 2.432, 4.217], [13.319, 13.732, 4.708], [8.593, 11.731, 7.975], [5.412, 11.942, 3.119], [9.365, 14.063, 8.511], [2.745, 12.28, 11.677], [0.825, 7.867, 12.101], [13.958, 5.472, 5.936], [10.056, 5.961, 4.633], [8.674, 4.61, 13.899], [0.87, 0.184, 9.281], [11.308, 11.749, 2.204], [11.594, 6.01, 6.6], [5.093, 4.098, 2.299], [6.778, 1.364, 0.592], [2.307, 1.585, 11.748], [13.956, 9.754, 13.489], [12.527, 13.047, 10.886], [1.78, 2.519, 2.391], [6.623, 0.938, 5.984], [6.276, 2.401, 8.233], [8.067, 5.769, 2.003], [6.775, 9.712, 5.366], [0.208, 6.198, 1.002], [3.727, 7.516, 6.189], [4.837, 8.28, 12.127], [3.072, 6.677, 9.38], [8.863, 11.442, 1.521], [4.0, 0.159, 7.481], [5.957, 2.306, 12.551], [1.097, 3.197, 8.81], [1.547, 11.902, 9.48], [0.784, 11.139, 3.233], [1.882, 2.631, 6.53], [8.097, 9.522, 11.53], [12.357, 5.907, 13.526], [10.4, 11.065, 12.963], [2.931, 8.374, 2.541], [5.023, 12.54, 13.838], [9.923, 4.325, 9.356], [13.644, 3.005, 5.828], [9.162, 3.066, 5.941], [5.736, 6.33, 1.28], [10.706, 9.543, 5.36], [6.758, 12.156, 6.338], [12.537, 2.593, 11.615], [5.598, 10.46, 1.056], [9.524, 7.682, 1.273], [1.591, 0.146, 6.927]], "Se": [[8.492, 9.337, 2.675], [7.273, 13.421, 13.477], [8.972, 2.312, 0.575], [13.891, 8.573, 1.479], [13.453, 4.769, 11.685], [13.573, 11.376, 5.256], [12.053, 8.343, 7.019], [0.781, 3.065, 0.153], [2.065, 6.537, 13.654], [12.627, 0.026, 8.731], [3.919, 0.089, 10.709], [3.213, 3.41, 9.845], [7.546, 7.875, 13.076], [11.331, 13.872, 3.247], [4.025, 5.453, 7.437], [4.414, 0.748, 5.144], [8.691, 8.593, 6.286], [5.761, 10.309, 11.153], [11.328, 7.06, 2.96], [2.617, 9.055, 11.093], [4.324, 13.63, 1.807], [13.618, 10.953, 10.228], [1.338, 13.61, 13.025], [2.616, 10.003, 4.357], [3.246, 10.004, 0.774], [0.281, 5.454, 8.321], [6.484, 4.624, 12.853], [9.687, 0.705, 6.147], [10.712, 3.621, 4.203], [10.488, 11.697, 6.475], [3.746, 2.486, 13.498], [2.811, 4.685, 2.809], [7.776, 12.687, 3.262], [7.324, 0.734, 9.574], [9.236, 8.208, 9.727], [2.438, 8.531, 7.922], [6.041, 4.307, 4.527], [4.665, 11.913, 7.548], [5.335, 6.882, 10.221], [11.847, 12.621, 14.088], [13.728, 2.954, 3.399], [7.503, 4.369, 8.864], [10.113, 2.914, 11.373], [1.122, 13.569, 3.232], [5.74, 8.554, 7.151], [11.563, 4.109, 0.809], [11.79, 9.114, 12.616], [5.253, 7.869, 3.131], [9.833, 6.231, 10.856], [10.272, 12.237, 10.818]]}}, "run_times": ["melt and quench on a learned NEP in LAMMPS, and an anneal on PET-MAD-S 1.6, 6 runs (100 atoms): 823 to 1,149 s each on 4 vCPUs (AMD EPYC, Intel Xeon).", "r²SCAN+rVV10 relaxation in VASP, 6 runs (100 atoms): 485 to 2,136 s each on 16 vCPUs (AMD EPYC, Intel Xeon).", "r²SCAN response to a field in VASP, with no result, 2 runs: 115 to 6,590 s each on 16 vCPUs (AMD EPYC).", "r²SCAN+rVV10 elastic constants in VASP, 6 runs (100 atoms): 748 to 1,583 s each on 16 vCPUs (AMD EPYC, Intel Xeon).", "HSE06 levels in VASP, 4 runs (100 atoms): 157 to 289 s each on 16 vCPUs (AMD EPYC, Intel Xeon).", "r²SCAN optical spectrum in VASP, 4 runs (100 atoms): 380 to 680 s each on 16 vCPUs (AMD EPYC, Intel Xeon).", "r²SCAN response to a field in VASP, 2 runs (100 atoms): 2,269 to 2,383 s each on 16 vCPUs (AMD EPYC).", "r²SCAN+rVV10 force constants in VASP, 2 runs (100 atoms): 287 to 697 s each on 16 vCPUs (AMD EPYC)."]}